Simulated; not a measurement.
{"formula": "MgNiIrGa", "space_group": "F-43m", "property": "magnetic moments under pressure", "method": {"name": "r²SCAN, from cells of slightly less and more volume with the shape and atoms relaxed, at 0 K", "program": "dft", "known_error": "In our tests of r²SCAN on three strongly magnetic metals, the net moment's fall with pressure was within 12% of the measured one in two of them, but three times too small in YFe₂, and in 29 crystals whose d ln m/d ln V was 1 or more, another meta-GGA found no magnetic order in half, and typically differed by a factor of two in the rest."}, "notes": ["The values leave out spin–orbit coupling."], "caution": "The crystal's structure or ground state is in some doubt; see the notes after the results.", "values": {"log_moment_slope_with_log_volume": 4.74, "hydrostatic_bulk_modulus_GPa": 167}, "structure": {"cell": {"a": 5.991}, "sites": [["Mg", "4a", 0, 0, 0], ["Ni", "4c", 0.25, 0.25, 0.25], ["Ir", "4d", 0.75, 0.75, 0.75], ["Ga", "4b", 0.5, 0.5, 0.5]], "relaxed_in": "r²SCAN", "starting_structure": "a calculated one from the Alexandria database"}, "ground_state": {"method": "r²SCAN", "program": "dft", "energy_above_hull_meV_per_atom": 19, "magnetic_order": "ferromagnetic"}, "notes_on_the_results": {"notes": ["With 2% less and more volume (steps of 0.02 in ln V), and the shape and atoms relaxed, in the same magnetic order, the pressure changes by +3.49 and −3.18 GPa, which is a bulk modulus of 167 GPa.", "The integral of the spin density's size, which is 0.12 μB per atom, changes by −9.95% when squeezed and by +9.03% when stretched, so d ln m/d ln V is 4.74. The net moment changes by −0.026 and +0.022 μB per formula unit.", "The remaining notes are on the crystal's structure and ground state.", "DFT often gives a metal weak moments that the real one lacks, so this one's may not be real."]}, "run_times": {"this_property": ["r²SCAN relaxation in a fixed cell, 3 runs (4 atoms, 16×16×16 k-mesh, spin-polarised, 1 step): 6 to 11 s each on 16 vCPUs (AMD EPYC), summing to 26 s."]}}